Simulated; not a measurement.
{"formula": "Zr8C4O", "space_group": "P-4m2", "property": "thermal expansion", "method": {"name": "the quasi-harmonic approximation to first order (Grüneisen's relation), by finite displacements in r²SCAN", "program": "The DFT code for the forces and stresses, with our own scripts for the phonons and their sums", "known_error": "In our test of r²SCAN on 24 metals, mostly elements, the mean coefficient near 300 K was typically 10% from the measured one, and nine in ten were within 27%, while along an axis r²SCAN and PBEsol differed by up to 7 × 10⁻⁶/K in seven metals, and by 17 in a layered one."}, "notes": ["The phonons are frozen waves at 2 special wavevectors, in supercells of up to 52 atoms, with the crystal pulled and pushed by up to 0.8%.", "The modes and the stiffness are kept as at 0 K, so above 300 K a real crystal's coefficient usually rises further than these do.", "The full quasi-harmonic approximation, which lets the crystal soften as it swells and here, as a simplification, takes each frequency as a straight line in the strain, is no surer than the first order.", "In our test, a finer set of wavevectors typically moved the Grüneisen parameter of a group of modes by under 0.1, but by up to 0.4, and its mean frequency by up to 6%.", "The listed modes are at the volume of 0 K, and their Grüneisen parameters are for pressure from all sides. A single mode's is less sure than a group's, above all at a low frequency.", "In a metal the axes are much less sure than their mean.", "Left out are defects, melting and other changes of phase, and any anharmonicity beyond the modes' shift with strain.", "A mean coefficient is over the directions, and at one temperature unless a range is named. The bulk moduli are Reuss's bound. Those at 0 and 300 K are the static lattice's at those temperatures' volumes, so they have only the softening that comes from swelling. The modes are grouped by frequency, and their Grüneisen parameters are weighted by heat capacity. Those, the thermal pressures and any compliances are at the volume of 0 K with zero-point motion, and the mean coefficient is the thermal pressure over three times the modulus there.", "Wavevectors q are in the reciprocal axes of the conventional cell."], "structure": {"cell": {"a": 4.634, "c": 9.59}, "sites": [["Zr", "2e", 0, 0, 0.2422], ["Zr", "2f", 0.5, 0.5, 0.2612], ["Zr", "2g", 0, 0.5, 0.0141], ["Zr", "2g", 0, 0.5, 0.487], ["C", "1a", 0, 0, 0], ["C", "1c", 0.5, 0.5, 0.5], ["C", "2g", 0, 0.5, 0.2442], ["O", "1b", 0.5, 0.5, 0]], "relaxed_in": "r²SCAN", "starting_structure": "a calculated one, made by putting other elements into a structure from the Materials Project or the Crystallography Open Database and relaxing it with the learned potential PET-OMat"}, "values": {"mean_linear_expansion_at_300_K_1e-6_per_K": 6.3, "expansion_by_axis_at_300_K_1e-6_per_K": {"a": 5.8, "b": 5.8, "c": 7.2}, "thermal_pressure_by_axis_at_300_K_MPa_per_K": {"a": 3.2, "b": 3.2, "c": 2.9}, "compliances_at_0_K_per_TPa": {"S11 + S12": 2.63, "S13": -0.88, "S33": 4.39}, "mean_linear_expansion_by_temperature_1e-6_per_K": {"100 K": 2.9, "200 K": 5.2, "300 K": 6.3, "400 K": 6.8, "500 K": 7.1, "700 K": 7.4, "1000 K": 7.5, "1300 K": 7.6}, "mean_linear_expansion_from_300_to_1000_K_1e-6_per_K": 7.2, "fully_quasi_harmonic_expansion_at_300_K_1e-6_per_K": 6.5, "mean_gruneisen_parameter_at_300_K": 1.4, "mean_frequency_by_third_of_the_modes_cm-1": {"lowest": 136, "middle": 233, "highest": 511}, "gruneisen_parameter_by_third_of_the_modes": {"lowest": 1.4, "middle": 1.5, "highest": 1.4}, "part_of_mean_expansion_by_third_of_the_modes_1e-6_per_K": {"lowest": 2.3, "middle": 2.4, "highest": 1.5}, "thermal_pressure_at_300_K_MPa_per_K": 3.1, "zero_point_swelling_percent_of_volume": 0.48, "volume_at_300_K_Å3_per_atom": 15.97, "density_at_300_K_g_per_cm3": 6.35, "static_bulk_modulus_GPa": 165, "bulk_modulus_at_0_K_GPa": 162, "bulk_modulus_at_300_K_GPa": 161, "heat_capacity_at_constant_pressure_at_300_K_J_per_K_mol_atoms": 21.1, "specific_heat_at_300_K_J_per_g_K": 0.346, "electrons_part_of_heat_capacity_J_per_K_mol_atoms": 0.3, "calculated_wavevectors": [{"at": "q = (1/4, 0, 1/2)", "percent_of_zone": 50.0, "modes_as_cm-1_and_gruneisen_parameter": [[81, 1.2], [88, 1.7], [90, 0.6], [93, 0.6], [134, 1.5], [135, 1.6], [143, 1.1], [151, 1.9], [155, 1.2], [157, 1.4], [166, 1.1], [170, 2.71], [175, 1.14], [178, 1.82], [184, 1.31], [190, 1.4], [209, 1.53], [213, 0.65], [217, 1.19], [218, 1.01], [221, 1.09], [226, 1.27], [234, 1.15], [236, 1.16], [303, 2.44], [342, 2.61], [369, 2.39], [472, 1.27], [501, 1.54], [504, 1.52], [507, 1.22], [511, 1.46], [512, 1.33], [517, 1.3], [518, 1.47], [523, 1.32], [526, 1.32], [554, 1.15], [559, 1.15]]}, {"at": "q = (1/2, 1/4, 1/2)", "percent_of_zone": 50.0, "modes_as_cm-1_and_gruneisen_parameter": [[86, 0.2], [97, 0.3], [106, 0.5], [117, 3.5], [127, 1.2], [129, 0.1], [149, 1.4], [150, 0.8], [162, 3.2], [165, 1.7], [168, 1.8], [170, 1.64], [175, 1.64], [178, 1.63], [183, 1.59], [200, 1.47], [212, 1.24], [214, 1.18], [219, 1.13], [227, 1.56], [236, 1.48], [241, 1.33], [254, 1.27], [255, 1.28], [305, 2.46], [371, 2.34], [390, 2.16], [473, 1.31], [508, 1.35], [511, 1.31], [515, 1.4], [522, 1.16], [529, 1.24], [529, 1.38], [531, 1.34], [538, 1.25], [550, 1.23], [562, 1.17], [564, 1.18]]}]}, "ground_state": {"method": "r²SCAN", "program": "dft", "energy_above_hull_meV_per_atom": 73, "magnetic_order": "none"}, "notes_on_the_results": {"notes": ["The wavevectors were chosen by the learned potentials PET-OMAD and PET-MAD, which give 2.4 and 7.2 × 10⁻⁶/K for the mean coefficient at 300 K, on structures that the potentials relaxed and DFT didn't. In our tests such a set typically missed a denser one's mean coefficient by 1%, and one time in ten by 4%, and an axis by three times as much.", "No mode at these wavevectors has a negative Grüneisen parameter.", "In DFT the crystal has no imaginary mode at the wavevectors that were calculated for these numbers, near the volume that zero-point motion gives it. The electrons are smeared by 0.25 eV, which can hide an instability that comes from states near the Fermi level. The crystal is stable throughout the zone in the learned potentials PET-OMAD, PET-MAD and PET-OMat, on structures that the potentials relaxed and DFT didn't.", "A separate calculation of its harmonic spectrum, by frozen waves, found no imaginary mode at its own wavevectors."]}, "run_times": {"this_property": ["The learned potential PET-OMAD, relaxation, and quasi-harmonic phonons in supercells (13-atom unit cell): 79 s on 4 vCPUs (AMD EPYC).", "The learned potential PET-MAD, relaxation, and quasi-harmonic phonons in supercells (13-atom unit cell): 98 s on 4 vCPUs (AMD EPYC).", "The learned potential PET-OMat, relaxation, and quasi-harmonic phonons in supercells (13-atom unit cell): 77 s on 4 vCPUs (AMD EPYC).", "r²SCAN single point, 20 runs (13 atoms, 192 k-points): 20 to 56 s each on 4 vCPUs (Intel Xeon), summing to 11 min.", "r²SCAN single point, 92 runs (52 atoms): from 23 s (32 k-points) to 5.2 min (48 k-points) on 16 vCPUs, summing to 2.0 h.", "Together these used 33 vCPU-hours."]}}